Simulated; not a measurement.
{"formula": "BaIn2O4", "space_group": "P2_1/c", "property": "band gap under pressure", "method": {"name": "r²SCAN, from cells of slightly less and more volume with the shape and atoms relaxed, at 0 K", "program": "dft", "known_error": "In our tests of r²SCAN on nine mostly stiff crystals without moments, the gap's dE/d ln V was on average 1.0 eV from the measured one and its dE/dP 7 meV per GPa, though a soft crystal's error per GPa can be many times that."}, "notes": ["The remaining notes are on the crystal's structure and ground state.", "The gap of an oxide of Zn, Cd, In or tetravalent Sn in r²SCAN is often half the real one."], "caution": "The crystal's structure or ground state is in some doubt; see the notes after the results.", "structure": {"cell": {"a": 10.424, "b": 5.847, "c": 14.478, "beta": 110.06}, "sites": [["Ba", "4e", 0.0799, 0.2438, 0.4384], ["Ba", "4e", 0.2461, 0.7436, 0.3092], ["In", "4e", 0.0821, 0.2433, 0.1864], ["In", "4e", 0.2729, 0.7496, 0.5701], ["In", "4e", 0.3784, 0.2457, 0.6929], ["In", "4e", 0.4445, 0.2462, 0.4462], ["O", "4e", 0.0089, 0.0175, 0.2677], ["O", "4e", 0.0914, 0.6948, 0.4463], ["O", "4e", 0.1881, 0.0419, 0.6149], ["O", "4e", 0.2155, 0.5069, 0.6543], ["O", "4e", 0.2833, 0.2025, 0.8168], ["O", "4e", 0.367, 0.5755, 0.9803], ["O", "4e", 0.419, 0.0523, 0.065], ["O", "4e", 0.4614, 0.5958, 0.1917]], "relaxed_in": "r²SCAN", "starting_structure": "a calculated one from the Materials Project"}, "values": {"gap_slope_with_pressure_meV_per_GPa": 26.6, "gap_slope_with_log_volume_eV": -3.31, "least_direct_gap_slope_with_log_volume_eV": -3.31, "hydrostatic_bulk_modulus_GPa": 124}, "ground_state": {"method": "r²SCAN", "program": "dft", "energy_above_hull_meV_per_atom": 20, "band_gap_eV": 1.86, "magnetic_order": "none"}, "notes_on_the_results": {"notes": ["With 2% less and more volume (steps of 0.02 in ln V), and the shape and atoms relaxed, the pressure changes by +2.64 and −2.33 GPa, which is a bulk modulus of 124 GPa. Each 1% of volume changes a by 0.37%, b by 0.29% and c by 0.41%, and the angles too.", "The r²SCAN gap changes by +66 meV when squeezed and by −66 meV when stretched, so dE/d ln V is −3.31 eV and dE/dP is 26.6 meV per GPa.", "The gap stays direct, so the least direct gap has nearly the same slope.", "The remaining notes are on the crystal's structure and ground state.", "The crystal lies 20 meV per atom above another structure of this formula, one from OQMD in space group P2_1/m."]}, "run_times": {"this_property": ["r²SCAN relaxation in a fixed cell, 7 runs (56 atoms, 48 k-points): from 51 s (4 steps) to 1.7 min (6 steps) on 16 vCPUs (AMD EPYC), summing to 9.0 min.", "r²SCAN single point with band energies, 3 runs (56 atoms, 12 k-points, bands at 36 k-points): 31 to 35 s each on 16 vCPUs (AMD EPYC), summing to 98 s.", "Together these used 2.8 vCPU-hours."]}}